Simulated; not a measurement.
{"formula": "Ba2CoZn4", "space_group": "I4/mmm", "property": "magnetic ground state among collinear orders", "method": {"name": "r²SCAN", "program": "dft", "known_error": "On metals of V to Ni other than oxides and halides in our tests, it told rightly whether a magnet has a net moment or is an antiferromagnet in 82 of 96, made strong magnets' net moments 14% too large on average, and gave moments to 13 of 22 that have no magnetic order. Its competing phases and elements may have used any of our builds. Put on one zero, their energies agreed within 0.13 meV per atom in nine of ten, but about one magnetic run in fifty ended in another state."}, "notes": ["The moments are spins alone, and a site's is that within a sphere whose radius is about 0.4 of its atom's shortest bond.", "r²SCAN puts the magnetic metals Cr, Fe and Co too low in energy beside many of their compounds, so one that has been made can seem unstable, most of all where that element is among its competing phases.", "Plain r²SCAN's moments in the antiferromagnetic metals that we tested were about right where the measured ones are large, but 1 to 2 μB too high where those are about 2 μB or less. Plain r²SCAN also gives moments, small or large, to many metals that have no magnetic order."], "caution": "Some of these results are doubtful; see the notes after them.", "structure": {"cell": {"a": 4.759, "c": 16.882}, "sites": [["Ba", "4e", 0, 0, 0.3535], ["Co", "2a", 0, 0, 0], ["Zn", "4c", 0, 0.5, 0], ["Zn", "4e", 0, 0, 0.1337]], "relaxed_in": "r²SCAN", "starting_structure": "a calculated one from the Alexandria database"}, "values": {"magnetic_order": "antiferromagnetic", "kind_of_order_is_decided_in_this_method": true, "net_moment_μB_per_formula_unit": 0.0, "site_moments_μB": {"Co": [1.14, -1.14]}, "list_of_orders": [{"order": "the ground state's order (spins opposed in all of the Co–Co pairs at 4.76 Å and half at 9.04 Å)", "energy_meV_per_magnetic_atom": -43}, {"order": "spins opposed in half of the Co–Co pairs at 4.76 Å and half at 9.04 Å (0.8 μB on Co)", "energy_meV_per_magnetic_atom": -12.4}, {"order": "parallel spins on Co (0.6 μB on Co)", "energy_meV_per_magnetic_atom": 0}, {"order": "spins opposed in none of the Co–Co pairs at 4.76 Å and all at 9.04 Å (0.5 μB on Co)", "energy_meV_per_magnetic_atom": 0.3}]}, "ground_state": {"method": "r²SCAN", "program": "dft", "energy_above_hull_meV_per_atom": 135}, "notes_on_the_results": {"notes": ["By their coarse meshes of k-points, the list's energies can be several meV off.", "Spins are opposed in all of the Co–Co pairs at 4.76 Å and in none at 6.73 Å. The spins form alternating (110) layers, 3.4 Å apart.", "This is the lowest state found from six collinear starts. The list's distances and energies, per Co, are from rougher runs with fewer k-points, on the structure relaxed from parallel spins. With the two compared states relaxed and with the full k-points, this state lies 42 meV per Co below the state whose large Co spins are parallel. The list leaves out the state without moments, which lies at +5.0."]}}